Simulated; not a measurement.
{"formula": "FrVCl3", "space_group": "P6_3/mmc", "property": "magnetic ordering temperature, exchange couplings and magnons", "method": {"name": "r²SCAN+U+rVV10 (U = 1 eV on V) fit to collinear orders' energies, with a classical Monte Carlo", "program": "The DFT code and UppASD 6.0.2", "known_error": "On oxides and fluorides with a U it was mostly too low, and came within a quarter of the measured ordering temperature for 7 of 9 in our first test but only 1 of 11 in a second, where it gave 0.1 to 2 times the measured one, and it was far too high for a ferromagnetic iodide."}, "notes": ["The couplings are from the energies of collinear orders, with the relaxed crystal held. 10 runs were made, in cells of up to 20 atoms. The k-meshes have 18 to 64 points.", "The Curie–Weiss temperature is much rougher than an ordering temperature, and can have the wrong sign where couplings compete.", "A coupling's neighbours are the number of such pairs that an atom of its first site has, on average.", "With the same couplings, quantum spins S would have mean-field and Curie–Weiss temperatures (S + 1)/S times as large as these classical ones.", "With a U the couplings and magnons may still be too strong. Classical spins order too low, which can hide that in the temperature.", "The values leave out spin–orbit coupling.", "The remaining notes are on the crystal's structure and ground state.", "Nearly all the compounds of Fr from which the hull is built are copies of like elements' compounds, so a missing competing phase is likelier than usual.", "In our tests on five chlorides and bromides, the gap in r²SCAN with a U was up to 1.5 eV too narrow.", "r²SCAN+U+rVV10 can choose the wrong magnetic order, or give one to a crystal that really has none."], "caution": "Some of these results are doubtful; see the notes after them.", "values": {"neel_temperature_K": null, "mean_field_temperature_K": 491, "curie_weiss_temperature_K": -522, "model_keeps_the_order": true, "magnon_bandwidth_meV": 82, "fastest_magnon_speed_km_per_s": 37, "mean_spins_with_what_they_induce_μB": {"V": 3.0}, "chief_couplings": [{"pair": "V–V", "distance_Å": 3.01, "neighbours": 2, "spins": "opposed", "J_meV": -65.3}, {"pair": "V–V", "distance_Å": 6.03, "neighbours": 2, "spins": "parallel", "J_meV": -1.9}, {"pair": "V–V", "distance_Å": 7.29, "neighbours": 6, "spins": "67% opposed", "J_meV": -0.09}]}, "structure": {"cell": {"a": 7.288, "c": 6.029}, "sites": [["Fr", "2c", "1/3", "2/3", 0.25], ["V", "2a", 0, 0, 0], ["Cl", "6h", 0.8428, 0.6856, 0.25]], "relaxed_in": "r²SCAN+U+rVV10 (U = 1 eV on V)", "starting_structure": "a guess, made by putting other elements into another crystal's structure, with its cell estimated from like compounds, by learned potentials and a fit to DFT's volumes"}, "ground_state": {"method": "r²SCAN+U+rVV10", "program": "dft", "energy_above_hull_meV_per_atom": 0, "magnetic_order": "antiferromagnetic"}, "notes_on_the_results": {"notes": ["They are fitted to E = −Σ J e·e over pairs of unit vectors, so a positive J favours parallel spins. There are 3 couplings, out to 7.3 Å, which take in those of longer bonds. The fit misses the energies by 0.04 meV per spin, where those energies span 130 meV per spin.", "All of one atom's couplings add up to: V +127 meV. In such a sum each counts as positive where it favours this order. In the model, parallel spins lie 131 meV per spin above this order, with the structure held.", "This order isn't quite stable in the model, but cooling it in UppASD finds nothing that is lower by a thousandth of its energy.", "In a classical Monte Carlo (UppASD) it orders at 20 K, against 491 K in mean field. Its couplings of over a twentieth of the strongest join the spins only into chains. The Monte Carlo's figure then rests on what little holds the order together, and on the shape of the sample that was simulated, so it isn't given as a value. Whether and where the real crystal orders would also depend on quantum fluctuations and on the anisotropy, which is left out.", "The magnons are from linear spin-wave theory without anisotropy. The long waves' speed in the slowest direction couldn't be settled."]}, "run_times": {"this_property": ["r²SCAN+U+rVV10 single point, 7 runs (spin-polarised): from 31 s (10 atoms, 4×4×4 k-mesh) to 2.1 min (20 atoms, 32 k-points) on 4 vCPUs (Intel Xeon), summing to 11 min.", "r²SCAN+U+rVV10 single point, 3 runs (20 atoms, spin-polarised): from 33 s to 55 s (both of those: 24 k-points) on 16 vCPUs (Intel Xeon), summing to 2.3 min.", "UppASD, classical Heisenberg Monte Carlo temperature scan with the model's ground state and spin waves (4 spins and 20 couplings per cell, supercells of some thousands of spins): 23 s on 16 vCPUs (AMD EPYC).", "Together these used 84 vCPU-minutes."]}}